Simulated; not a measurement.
{"formula": "PtSnS", "space_group": "Pca2_1", "property": "orbital make-up of the electronic states", "method": {"name": "r²SCAN, with Löwdin's projections of the states", "program": "our DFT code", "known_error": "In our tests on 61 crystals, our DFT code and VASP agreed within 0.05 eV on a centre and 1 point on a share nine times in ten, but another choice of orbitals often changes a share by 10 to 60% of itself, and typically moves a centre by 0.1 eV, or by 0.3 for an early metal's d and 0.7 for a metal's p."}, "notes": ["Our DFT code projects the states on free atoms' orbitals, made orthogonal by Löwdin's method, and our own script averages over energy, so counts and shares are approximate.", "A shell's centre is the mean energy of the middle 80% of its filled states, over all its element's atoms, and its marks are the means around their 10% and 90% points. Its count includes its share of the bonds, so a formally empty shell has one too.", "Energies are from the valence-band top, and states are counted down to −12 eV, or −17 for Sn 5s, Sn 5p and S 3p. A shell may have gaps between its marks, so its centre is a mean and needn't be a level. Weight in a distant band can pull a mark far out, and the centre too.", "The shares of the highest filled and the lowest empty state are means over any states that are degenerate with them. Those within 0.3 eV can differ, since a flatter band nearby can outweigh that state.", "The rest of the states lies in shells that aren't named, such as most elements' outer s, or in no orbital, as between the atoms. Most metals' empty p shells aren't projected on, so their neighbours' counts and shares take in part of that weight.", "These states are calculated without spin–orbit coupling, which would split Pt 5d and Sn 5p."], "structure": {"cell": {"a": 6.166, "b": 6.173, "c": 6.144}, "sites": [["Pt", "4a", 0.0072, 0.2359, 0], ["Sn", "4a", 0.1164, 0.6334, 0.1131], ["S", "4a", 0.1196, 0.1278, 0.3788]], "relaxed_in": "r²SCAN", "starting_structure": "a calculated one from the Open Quantum Materials Database"}, "values": {"filled_shells": {"Pt 5d": {"electrons_per_atom": 8.8, "centre_eV": -3.35, "lower_mark_eV": -5.5, "upper_mark_eV": -1.7}, "Sn 5s": {"electrons_per_atom": 1.4, "centre_eV": -7.15, "lower_mark_eV": -9.7, "upper_mark_eV": -2.8}, "Sn 5p": {"electrons_per_atom": 2.3, "centre_eV": -3.5, "lower_mark_eV": null, "upper_mark_eV": -0.8}, "S 3p": {"electrons_per_atom": 4.6, "centre_eV": -3.69, "lower_mark_eV": -6.4, "upper_mark_eV": -0.8}}, "shares_within_0.3_eV_of_the_valence_band_top_percent": {"S 3p": 45, "Sn 5p": 28, "Pt 5d": 18, "Sn 5s": 1, "the rest": 8}, "shares_within_0.3_eV_of_the_conduction_band_bottom_percent": {"Pt 5d": 39, "Sn 5s": 21, "S 3p": 19, "Sn 5p": 9, "the rest": 12}, "shares_of_the_highest_filled_state_percent": {"S 3p": 50, "Sn 5p": 26, "Pt 5d": 17, "the rest": 6}, "shares_of_the_lowest_empty_state_percent": {"Pt 5d": 46, "Sn 5s": 22, "S 3p": 12, "Sn 5p": 4, "the rest": 15}}, "ground_state": {"method": "r²SCAN", "program": "our DFT code", "energy_above_hull_meV_per_atom": 0, "magnetic_order": "none"}, "notes_on_the_results": {"notes": ["Part of Sn 5p lies far down, among the s bands, which pull its lower mark down to −9.1 eV, so that isn't given as a value.", "The remaining notes are on the crystal's structure and ground state.", "At its size, the gap in r²SCAN is typically 20 to 40% too narrow, by our tests, and can be under half the real one."]}, "run_times": {"this_property": ["Our DFT code, r²SCAN single point with density of states (12 atoms, 5×5×5 k-mesh, 9×9×9 k-mesh for the density of states): 23 s on 16 vCPUs (AMD EPYC)."]}}